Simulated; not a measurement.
{"formula": "Rh", "space_group": "Fm-3m", "property": "the elastic constants, and the bulk, shear and Young's moduli", "method": {"name": "small strains, starting from the crystal as relaxed in revPBE", "program": "our DFT code", "run_in": "revPBE", "as_run": ["Our DFT code strained the relaxed crystal, in revPBE."], "in_general": "The cell is strained slightly along each independent direction, its atoms are relaxed, and the elastic constants are read from the stresses, in the ground state's own method and magnetic order. The moduli are Hill's means for a dense polycrystal at 0 K. They say how a perfect crystal gives at first, and nothing of when it yields or breaks. Our DFT code, VASP or ABINIT gives the forces and stresses, and our own scripts fit the constants to them. Outside our DFT code they also relax the atoms, and they correct VASP's stress for its cutoff."}, "notes": ["Our DFT code strained the relaxed crystal, in revPBE."], "values": {"bulk_modulus_in_GPa": 245, "shear_modulus_in_GPa": 146, "Young's_modulus_in_GPa": 366}, "structure": {"cell": {"a": 3.846}, "sites": [["Rh", "4a", 0, 0, 0]], "relaxed_in": "revPBE", "starting_structure": "a measured one from the Crystallography Open Database"}, "notes_on_the_results": {"notes": ["Elastic constants in GPa (atoms relaxed under strains of about 2%): C₁₁ = 392, C₁₂ = 171, C₄₄ = 176.", "A polycrystal, by Hill's mean: bulk modulus 245 GPa, shear modulus 146 GPa, Young's modulus 366 GPa, Poisson's ratio 0.25."]}, "run_times": {"this_calculation": ["Our DFT code, revPBE relaxation in a fixed cell for the elastic constants, 2 runs (1 atom, 30×30×30 k-mesh, 1 step): 8 to 14 s each on 4 vCPUs."]}}